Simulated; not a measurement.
{"material": "amorphous Ta₈₂Zr₁₈ oxide", "nominal_atomic_percent": {"O": 70.67, "Ta": 24.05, "Zr": 5.28}, "how_its_cells_were_made": "The learned potential PET-MAD-S 1.6 cooled 6 melts of about 100 atoms (starting temperature 4200 to 4500 K) at 92 to 99 K/ps, with its pressure corrected to DFT's, to 45% of their starting temperature, and then to 300 K in a few ps. VASP, in r²SCAN+rVV10 without spin, then relaxed each glass's atoms and volume at 0 K. Springs kept the hot anions from pairing. So fast a quench leaves more disorder than a real glass has, and the composition may really crystallise or unmix.", "cell": "Number 1 of 6. One cell's values scatter about the glass's.", "atoms_in_the_cell": {"O": 70, "Ta": 24, "Zr": 5}, "structure": {"method": "A learned potential's quench, last relaxed in r²SCAN+rVV10 by our DFT code.", "cubic_cell_side_angstrom": 10.994, "positions_angstrom": {"O": [[4.46, 10.51, 8.94], [9.42, 8.39, 1.69], [5.35, 7.99, 1.11], [2.7, 5.84, 5.09], [4.75, 9.13, 6.17], [6.53, 7.94, 4.67], [9.9, 2.34, 1.23], [2.97, 2.16, 8.18], [6.03, 4.2, 3.54], [3.97, 0.81, 6.33], [1.47, 6.64, 7.4], [7.18, 3.32, 6.0], [10.16, 10.89, 0.23], [9.12, 1.25, 9.03], [10.71, 1.76, 3.79], [7.48, 3.4, 0.1], [2.43, 8.89, 0.68], [7.17, 0.67, 0.36], [3.71, 0.87, 3.43], [9.55, 7.68, 10.28], [8.93, 3.69, 8.41], [9.69, 4.97, 10.91], [10.72, 7.42, 4.29], [5.09, 2.28, 1.86], [1.9, 7.28, 2.87], [1.71, 0.02, 9.94], [0.06, 5.2, 5.66], [1.37, 4.27, 0.26], [0.83, 4.12, 8.34], [0.62, 4.45, 3.07], [0.56, 0.92, 7.55], [4.24, 3.31, 5.07], [4.06, 6.92, 7.3], [4.75, 6.67, 3.14], [8.98, 4.07, 3.91], [3.93, 9.2, 3.26], [7.02, 9.51, 2.44], [7.59, 8.48, 6.85], [2.11, 8.75, 8.68], [3.2, 4.84, 9.26], [1.29, 6.75, 9.89], [4.05, 10.86, 0.56], [10.4, 9.69, 8.76], [0.44, 9.98, 2.65], [0.01, 6.52, 1.47], [3.17, 6.26, 0.9], [9.86, 3.05, 6.22], [6.31, 7.14, 8.39], [5.68, 5.78, 5.58], [7.24, 6.35, 10.92], [3.13, 4.47, 2.74], [7.28, 1.66, 3.5], [5.36, 2.24, 9.58], [1.5, 1.18, 1.65], [5.78, 10.94, 4.58], [6.49, 1.14, 7.46], [0.4, 2.27, 9.96], [1.42, 2.85, 5.47], [9.73, 6.27, 8.01], [4.17, 7.83, 9.86], [8.39, 6.15, 5.52], [8.95, 0.04, 2.54], [2.36, 8.56, 5.3], [1.99, 0.0, 5.25], [8.47, 0.58, 5.68], [3.2, 2.46, 0.02], [7.82, 6.55, 2.43], [10.68, 8.18, 6.58], [7.15, 9.17, 10.36], [8.86, 9.27, 4.45]], "Ta": [[6.45, 7.73, 2.85], [10.83, 0.36, 9.34], [1.31, 7.09, 5.55], [7.68, 10.9, 4.11], [8.97, 7.97, 5.76], [4.78, 1.12, 8.1], [2.09, 3.3, 9.72], [5.72, 7.51, 6.55], [10.33, 4.62, 7.42], [10.66, 0.9, 2.13], [3.35, 1.22, 1.53], [6.18, 2.17, 0.26], [9.08, 6.56, 0.64], [1.98, 1.44, 6.46], [10.76, 3.57, 4.46], [3.53, 7.86, 1.85], [2.88, 6.67, 8.83], [3.71, 10.12, 4.91], [1.66, 5.35, 1.7], [6.15, 7.65, 10.17], [4.16, 5.0, 4.24], [7.4, 4.66, 4.78], [0.09, 8.2, 2.63], [3.0, 9.71, 10.01]], "Zr": [[10.96, 7.74, 8.71], [8.36, 10.03, 0.79], [8.36, 1.94, 7.16], [5.37, 2.0, 3.99], [9.43, 3.1, 10.42]]}}, "density": {"method": "The volume that VASP's r²SCAN+rVV10 gave after the learned potential's quench.", "known_error": "It was 4% from the measured density (root mean square) in 45 oxide glasses and dense films.", "g_per_cm3": 7.4}, "thermal_conductivity": {"method": "Calculated by the harmonic theory of Allen and Feldman, in r²SCAN+rVV10 without spin, by our plane-wave PAW DFT code. That relaxed the cell's atoms again at its volume, to 0.003 eV/Å, and found its force constants by perturbation theory, at 500 eV and Γ. They were interpolated to 4×4×4 wavevectors, with the long-ranged forces of the Born charges. A mode's diffusivity sums its couplings to the others by the heat flux, and we gave that sum's delta function a Gaussian's standard deviation of 1.1 meV, which is four spacings of the lower half of the modes. The modes have Bose–Einstein statistics, and the structure is frozen at every temperature. Anharmonicity, the long free paths of sound waves, any electrons' heat and a film's interfaces are left out.", "known_error": "It usually reads low, and it failed its check on films. For about 55 bulk oxide glasses at room temperature, it gave a median 0.8 of the measured value, and 0.65 to 1.1 for eight in ten. About a quarter of those were measured as diffusivities, which we multiplied by our own heat capacities. For 19 oxide and nitride films the median was 0.8 too, but that range was 0.5 to 1.6, and it predicted the changes between one laboratory's films no better than assuming none. In–Zn and In–Ga–Zn oxides read 0.45 to 0.75, and no oxide of Hf or Zr could be checked. Other temperatures are nearly unchecked, and the cold values can be much lower still, as Si₃N₄'s was at 100 K.", "at_300_k_w_per_m_k": 0.749, "along_x_y_and_z_at_300_k_w_per_m_k": [0.776, 0.735, 0.737], "by_temperature_w_per_m_k": {"100 K": 0.384, "150 K": 0.52, "200 K": 0.62, "250 K": 0.694, "300 K": 0.749, "400 K": 0.824, "500 K": 0.868, "600 K": 0.896}}, "dielectric_response": {"method": "Perturbation theory in r²SCAN+rVV10 by our DFT code, on a shifted 2×2×2 mesh, with the ions' part from the harmonic modes at Γ. One soft mode can dominate that part in a cell.", "known_error": "These weren't themselves checked against measurements. In 356 oxide cells both constants were a median 2% above those of a method in VASP, whose static constant erred by about 25% against measured oxides. That one was 1.6 to 1.8 times too high for five of nine films with much La or Zr, and only 0.4 to 0.6 of the four highest measured constants, those of Nb₂O₅, SrTa₂O₆, LaLuO₃ and a bismuth borate.", "electronic_dielectric_constant": 4.44, "static_dielectric_constant": 20.6, "mean_born_charges_e": {"O": -2.53, "Ta": 6.2, "Zr": 5.66}}, "run_times": ["r²SCAN+rVV10 relaxation, perturbation theory with a field and Allen–Feldman sums in our DFT code (99 atoms): 596 s on 16 vCPUs (AMD EPYC)."]}